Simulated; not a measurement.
{"material": "amorphous Ag₂₅Se₇₅", "nominal_atomic_percent": {"Ag": 25.0, "Se": 75.0}, "how_its_cells_were_made": "The learned potential PET-MAD-S 1.6 cooled 6 melts of about 100 atoms (starting temperature 700 to 800 K) at 5.5 to 6.2 K/ps, under 1 GPa and with its pressure corrected to DFT's, to 45% of their starting temperature, and then to 300 K in a few ps. VASP, in r²SCAN+rVV10 without spin, then relaxed each glass's atoms and volume at 0 K. The melts were cooled under a load, which was chosen to bring six trial glasses near their measured densities. So fast a quench leaves more disorder than a real glass has, and the composition may really crystallise or unmix.", "cell": "Number 5 of 6. One cell's values scatter about the glass's.", "atoms_in_the_cell": {"Ag": 24, "Se": 73}, "structure": {"method": "A learned potential's quench, last relaxed in r²SCAN+rVV10 by our DFT code.", "cubic_cell_side_angstrom": 13.467, "positions_angstrom": {"Ag": [[9.11, 12.71, 1.72], [7.22, 5.44, 3.42], [0.17, 8.47, 10.3], [6.8, 10.06, 11.91], [1.75, 8.74, 7.85], [12.75, 5.02, 7.81], [9.53, 11.64, 6.32], [11.46, 0.39, 3.44], [2.5, 11.0, 12.1], [9.88, 7.22, 5.06], [5.46, 9.05, 7.15], [3.47, 3.84, 2.04], [6.87, 9.29, 1.28], [3.56, 0.81, 0.26], [1.78, 3.86, 4.38], [11.6, 9.46, 2.86], [7.8, 2.42, 4.29], [2.05, 10.47, 5.52], [12.25, 4.31, 10.9], [7.23, 1.05, 9.44], [4.17, 4.51, 8.09], [9.4, 4.11, 11.05], [12.38, 7.53, 0.52], [1.43, 11.72, 3.02]], "Se": [[5.82, 6.36, 13.19], [11.11, 1.96, 6.61], [1.97, 4.91, 6.71], [8.89, 3.9, 1.14], [10.06, 1.77, 1.09], [3.59, 3.3, 12.88], [4.97, 8.59, 13.09], [1.47, 0.23, 12.16], [4.34, 7.2, 5.48], [7.45, 5.16, 9.22], [12.61, 2.57, 4.88], [7.27, 0.63, 12.4], [5.1, 0.25, 11.03], [5.33, 11.24, 2.25], [4.57, 2.67, 6.1], [12.4, 8.91, 7.15], [1.26, 3.41, 12.67], [10.19, 9.51, 10.47], [3.98, 8.55, 9.44], [1.95, 7.12, 5.84], [8.26, 12.08, 12.63], [1.86, 0.74, 6.29], [6.93, 0.28, 2.89], [8.85, 10.23, 2.65], [1.1, 5.53, 2.23], [1.95, 2.71, 9.28], [12.94, 12.1, 8.33], [0.57, 9.29, 12.88], [9.71, 1.96, 9.54], [7.52, 8.23, 5.58], [12.78, 4.01, 1.81], [3.87, 6.3, 10.08], [1.48, 6.1, 10.26], [0.77, 9.28, 3.56], [5.97, 3.38, 9.69], [3.81, 11.19, 7.26], [9.0, 8.74, 8.53], [7.46, 3.83, 12.77], [7.01, 5.59, 6.9], [4.75, 11.45, 10.83], [13.23, 13.25, 1.72], [8.39, 6.94, 1.5], [8.11, 12.23, 8.38], [5.13, 5.83, 1.89], [10.78, 6.23, 12.02], [12.36, 10.88, 12.4], [2.88, 0.25, 4.22], [1.16, 5.8, 12.7], [10.9, 0.52, 10.98], [4.34, 9.05, 3.78], [5.3, 12.26, 5.79], [8.69, 4.66, 5.47], [11.56, 6.81, 9.87], [5.29, 3.53, 4.03], [5.98, 1.48, 1.21], [2.27, 0.48, 9.95], [9.6, 0.7, 5.22], [7.15, 10.15, 8.94], [1.9, 1.79, 2.69], [9.09, 8.57, 12.24], [11.44, 4.39, 3.72], [5.98, 0.86, 6.78], [3.43, 11.83, 1.12], [7.7, 10.47, 4.66], [2.65, 8.29, 2.37], [13.03, 2.75, 9.02], [12.28, 6.83, 6.03], [11.58, 1.94, 12.67], [0.1, 12.46, 6.08], [11.63, 11.57, 1.07], [10.6, 7.02, 2.39], [1.15, 10.76, 9.38], [11.55, 10.33, 5.41]]}}, "density": {"method": "The volume that VASP's r²SCAN+rVV10 gave after the learned potential's quench.", "known_error": "It was about 4% under the measured density in 32 chalcogenide glasses and films.", "g_per_cm3": 5.68}, "thermal_conductivity": {"method": "Calculated by the harmonic theory of Allen and Feldman, in r²SCAN+rVV10 without spin, by our plane-wave PAW DFT code. That relaxed the cell's atoms again at its volume, to 0.003 eV/Å, and found its force constants by perturbation theory, at 420 eV and Γ. They were interpolated to 4×4×4 wavevectors. The long-ranged forces of the Born charges are left out in this cell, where the filled and empty levels at that k-point, which may be a defect's, lie within 0.5 eV, and the levels there are smeared by 0.05 eV. A mode's diffusivity sums its couplings to the others by the heat flux, and we gave that sum's delta function a Gaussian's standard deviation of 0.34 meV, which is four spacings of the lower half of the modes. The modes have Bose–Einstein statistics, and the structure is frozen at every temperature. Anharmonicity, the long free paths of sound waves, any electrons' heat and a film's interfaces are left out.", "known_error": "It usually reads low, and it failed its check on changes. For about 35 chalcogenide glasses and films at room temperature, it gave a median of about 0.75 of the measured value, and 0.6 to 1.15 for eight in ten. Most bulk selenides read about 0.7, as did Ge₂Sb₂Te₅, the best-measured film, while one laboratory's films and two Te-rich glasses mostly read high. It followed the changes among bulk Ge–Ga–Se glasses, but among like tellurides it did worse than assuming none. Other temperatures are unchecked, and many such glasses soften or crystallise below 600 K.", "cautions": ["Some of these results are doubtful; see the notes after them."], "at_300_k_w_per_m_k": 0.206, "along_x_y_and_z_at_300_k_w_per_m_k": [0.201, 0.228, 0.189], "by_temperature_w_per_m_k": {"100 K": 0.189, "150 K": 0.199, "200 K": 0.203, "250 K": 0.205, "300 K": 0.206, "400 K": 0.207, "500 K": 0.208, "600 K": 0.208}, "notes_on_the_results": {"cautions": ["In this cell, some interpolated modes away from Γ are imaginary, and are left out."]}}, "run_times": ["r²SCAN+rVV10 relaxation, perturbation theory and Allen–Feldman sums in our DFT code (97 atoms): 3,767 s on 16 vCPUs (AMD EPYC)."]}